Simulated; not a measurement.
{"formula": "Fe2O(PO4)", "space_group": "Pnma", "property": "electric field gradients and quadrupole couplings", "method": {"name": "r²SCAN+U (U = 2.5 eV on Fe)", "program": "dft", "known_error": "In our tests on 74 crystals, none a known magnet or with a U, 83 quadrupole couplings lay typically 10% from the measured ones, but small ones can be far off, and in four salts with nearly degenerate d orbitals Fe's Mössbauer splittings were mostly 1.6 to 3 times too large."}, "notes": ["The gradients are for atoms at rest. Vzz is the tensor's principal value of largest size. A coupling is the size of eQVzz/h, for the isotope's tabulated quadrupole moment Q (Stone, IAEA, INDC(NDS)-0833, 2021). A site's number counts its element's sites in the structure's order.", "The gradients are those of the magnetic state, whose order, uneven filling of the orbitals or slight distortion can give a site a gradient or an asymmetry that the structure's symmetry forbids. Where it makes a site's atoms differ, the largest is given. An NQR line leaves out the hyperfine field of that order, which would split it.", "The remaining notes are on the crystal's structure and ground state.", "In our tests on oxides, the gap in r²SCAN with a U missed measured ones by 0.5 eV on average, and was about as often too wide as too narrow.", "r²SCAN+U can choose the wrong magnetic order, or give one to a crystal that really has none."], "caution": "The crystal's structure or ground state is in some doubt; see the notes after the results.", "values": {"sites": {"Fe1": {"Vzz_1e21_V_per_m2": 14.4, "asymmetry": 0.39}, "Fe2": {"Vzz_1e21_V_per_m2": -4.89, "asymmetry": 0.5}, "P": {"Vzz_1e21_V_per_m2": -1.25, "asymmetry": 0.33}, "O1": {"Vzz_1e21_V_per_m2": 9.84, "asymmetry": 0.09, "Vzz_axis": "towards a neighbouring P", "isotope": "17O", "quadrupole_coupling_size_MHz": 6.09, "highest_NQR_line_MHz": 1.82}, "O2": {"Vzz_1e21_V_per_m2": 8.72, "asymmetry": 0.08, "Vzz_axis": "towards a neighbouring P", "isotope": "17O", "quadrupole_coupling_size_MHz": 5.4, "highest_NQR_line_MHz": 1.62}, "O3": {"Vzz_1e21_V_per_m2": 2.17, "asymmetry": 0.79, "Vzz_axis": "towards a neighbouring Fe", "isotope": "17O", "quadrupole_coupling_size_MHz": 1.34, "highest_NQR_line_MHz": 0.367}, "O4": {"Vzz_1e21_V_per_m2": 9.53, "asymmetry": 0.56, "Vzz_axis": "towards a neighbouring P", "isotope": "17O", "quadrupole_coupling_size_MHz": 5.9, "highest_NQR_line_MHz": 1.68}}}, "structure": {"cell": {"a": 7.473, "b": 6.427, "c": 7.461}, "sites": [["Fe", "4a", 0, 0, 0], ["Fe", "4c", 0.1612, 0.25, 0.2883], ["P", "4c", 0.3782, 0.25, 0.8726], ["O", "4c", 0.0509, 0.25, 0.5211], ["O", "4c", 0.213, 0.25, 0.9983], ["O", "4c", 0.4019, 0.25, 0.3629], ["O", "8d", 0.1328, 0.5583, 0.249]], "relaxed_in": "r²SCAN+U (U = 2.5 eV on Fe)", "starting_structure": "a calculated one from the Open Quantum Materials Database"}, "ground_state": {"method": "r²SCAN+U", "program": "dft", "energy_above_hull_meV_per_atom": 1, "magnetic_order": "antiferromagnetic"}, "notes_on_the_results": {"notes": ["By Löwdin's projections, O1's p orbital along the axis of Vzz holds 1.58 electrons, and the two across it 1.80 each on average; O2's p orbital along the axis of Vzz holds 1.58 electrons, and the two across it 1.81 each on average; O4's p orbital along the axis of Vzz holds 1.58 electrons, and the two across it 1.81 each on average. These counts move charge from anions to cations, so they compare only between sites with like neighbours, and to about 0.03 electron. In our tests such counts followed large changes of a gradient, but not always those of about 10%.", "The remaining notes are on the crystal's structure and ground state.", "The electrons with a U may settle in several states, and this is the lowest that a search found in this cell."]}, "run_times": {"this_property": ["r²SCAN+U single point with electric field gradients (32 atoms, 120 k-points, spin-polarised): 71 s on 16 vCPUs (AMD EPYC).", "r²SCAN+U single point (32 atoms, 120 k-points, spin-polarised): 1.7 min on 16 vCPUs (AMD EPYC).", "Together these used 46 vCPU-minutes."]}}